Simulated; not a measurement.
{"formula": "LaY2Co4Ga2", "space_group": "C2/m", "property": "magnetic ground state among collinear orders", "method": {"name": "r²SCAN", "program": "dft", "known_error": "On metals of V to Ni other than oxides and halides in our tests, it told rightly whether a magnet has a net moment or is an antiferromagnet in 82 of 96, made strong magnets' net moments 14% too large on average, and gave moments to 13 of 22 that have no magnetic order. Its competing phases and elements may have used any of our builds. Put on one zero, their energies agreed within 0.13 meV per atom in nine of ten, but about one magnetic run in fifty ended in another state."}, "notes": ["The moments are spins alone, and a site's is that within a sphere whose radius is about 0.4 of its atom's shortest bond.", "A label such as Co1 counts that element's sites, in the structure's order.", "Moments that are too large can reverse the polarisation's sign, as they do in iron.", "r²SCAN puts the magnetic metals Cr, Fe and Co too low in energy beside many of their compounds, so one that has been made can seem unstable, most of all where that element is among its competing phases.", "In our tests r²SCAN made most magnetic metals' net moments too large, a few by over half. A weak moment can be several times too large, and even a large one may not be real."], "caution": "Some of these results are doubtful; see the notes after them.", "structure": {"cell": {"a": 10.293, "b": 4.193, "c": 8.005, "beta": 101.2}, "sites": [["La", "2a", 0, 0, 0], ["Y", "4i", 0.3733, 0, 0.6142], ["Co", "4i", 0.0821, 0, 0.6253], ["Co", "4i", 0.2413, 0, 0.921], ["Ga", "4i", 0.3253, 0, 0.2303]], "relaxed_in": "r²SCAN", "starting_structure": "a calculated one from the Open Quantum Materials Database"}, "values": {"magnetic_order": "ferromagnetic", "kind_of_order_is_decided_in_this_method": true, "net_moment_μB_per_formula_unit": 5.24, "magnetisation_T": 0.36, "site_moments_μB": {"La": -0.08, "Y": -0.11, "Co1": 1.55, "Co2": 1.58}, "spin_polarisation_at_fermi_level_percent": -18, "list_of_orders": [{"order": "parallel spins", "energy_meV_per_magnetic_atom": 0}, {"order": "spins opposed in none of the Co1–Co1 pairs at 2.36 Å, none of the Co2–Co2 pairs at 2.44 Å, none of the Co1–Co2 pairs at 2.60 Å, half of the Co1–Co1 pairs at 4.81 Å and all of the Co2–Co2 pairs at 5.23 Å", "energy_meV_per_magnetic_atom": 19.8}, {"order": "spins opposed in none of the Co1–Co1 pairs at 2.36 Å, half of the Co2–Co2 pairs at 2.44 Å, none of the Co1–Co2 pairs at 2.60 Å, 3/4 of the Co1–Co1 pairs at 4.81 Å and none of the Co2–Co2 pairs at 5.23 Å", "energy_meV_per_magnetic_atom": 58}, {"order": "spins opposed in all of the Co1–Co1 pairs at 2.36 Å, none of the Co2–Co2 pairs at 2.44 Å, none of the Co1–Co2 pairs at 2.60 Å, half of the Co1–Co1 pairs at 4.81 Å and all of the Co2–Co2 pairs at 5.23 Å", "energy_meV_per_magnetic_atom": 116}]}, "ground_state": {"method": "r²SCAN", "program": "dft", "energy_above_hull_meV_per_atom": 88}, "notes_on_the_results": {"notes": ["By their coarse meshes of k-points, the list's energies can be several meV off.", "The polarisation is averaged over about 0.1 eV, and is negative since it favours the minority spin.", "This is the lowest state found from 25 collinear starts. The list's distances and energies, per Co, are from rougher runs with fewer k-points, on the structure relaxed from parallel spins. With the two compared states relaxed and with the full k-points, the best other state lies 17.8 meV per Co higher. The list leaves out further states, from +66 up."]}}